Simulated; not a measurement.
{"formula": "PbMnInBr5", "space_group": "C2/c", "property": "effective masses", "method": {"name": "r²SCAN+U+rVV10 without spin–orbit coupling or phonons, as the bare bands' conductivity masses, averaged over each edge's carriers at 300 K", "program": "The DFT code and BoltzTraP2 26.3.1"}, "notes": ["A carrier's mass is the harmonic mean over directions.", "The distance to the next band is the least at one k-point, among the states within 0.1 eV of the edge.", "Spin–orbit coupling on its heavy atoms can change the masses markedly.", "The moments are held in their order, which a real crystal may have lost at 300 K. Another order, even of nearly the same energy, can halve or double a heavy mass.", "These masses can depend strongly on the U, and with the same U two codes differed by a quarter in one of our tests. Real carriers in such a crystal may hop as small polarons, which are left out.", "Coordinates of k are in the reciprocal axes of the conventional cell.", "The remaining notes are on the crystal's structure and ground state.", "In our tests on five chlorides and bromides, the gap in r²SCAN with a U was up to 1.5 eV too narrow.", "With spin–orbit coupling a gap in r²SCAN+U+rVV10 is usually too narrow, so it needn't be nearer the real one than the gap without.", "r²SCAN+U+rVV10 can choose the wrong magnetic order, or give one to a crystal that really has none."], "caution": "Some of these results are doubtful; see the notes after them.", "structure": {"cell": {"a": 9.375, "b": 12.77, "c": 10.219, "beta": 112.75}, "sites": [["Pb", "4a", 0, 0, 0], ["Mn", "4e", 0, 0.3199, 0.25], ["In", "4e", 0, 0.6464, 0.25], ["Br", "4e", 0, 0.888, 0.25], ["Br", "8f", 0.1377, 0.2094, 0.1321], ["Br", "8f", 0.1733, 0.4286, 0.4574]], "relaxed_in": "r²SCAN+U+rVV10 (U = 1.7 eV on Mn)", "starting_structure": "a calculated one from the Alexandria database"}, "values": {"electron_mass_mₑ": 0.93, "electron_masses_by_direction_mₑ": {"along b": 0.69, "at 5° from [101]": 0.79, "along [10−1]": 1.9}, "electron_density_of_states_mass_mₑ": 1.6, "effective_density_of_conduction_states_at_300_K_per_cm3": 5.1e+19, "conduction_bottom_at": "zone-boundary point k = (0.5, 0.5, −0.5)", "distance_to_the_next_conduction_band_of_its_spin_eV": 0.16, "hole_mass_mₑ": 7.3, "hole_masses_by_direction_mₑ": {"at 11° from the normal to the bc plane": 5.0, "along b": 6.6, "at 11° from c": 16}, "hole_density_of_states_mass_mₑ": 8.1, "effective_density_of_valence_states_at_300_K_per_cm3": 5.8e+20, "valence_top_at": "near k = (0, 0.4, 0)", "distance_to_the_next_valence_band_of_its_spin_eV": 0.04}, "ground_state": {"method": "r²SCAN+U+rVV10", "program": "dft", "energy_above_hull_meV_per_atom": 87, "magnetic_order": "antiferromagnetic"}, "notes_on_the_results": {"on_the_method": {"known_error": "We have no test on magnets or on bands as narrow as its holes', whose masses depend strongly on the functional and the U, and whose real carriers often hop as small polarons."}}, "run_times": {"this_property": ["r²SCAN+U+rVV10 single point with band energies, 6 runs (16 atoms, 84 k-points, spin-polarised): from 22 s (bands at 1 k-point) to 4.5 min (bands at 320 k-points) on 16 vCPUs, summing to 16 min.", "BoltzTraP2, band interpolation and Boltzmann transport (16 atoms, 12 bands, 487 irreducible k-points): 5 s on 4 vCPUs (Intel Xeon).", "Together these used 4.3 vCPU-hours."]}}